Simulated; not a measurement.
{"formula": "Li2PbSiSe2S2", "space_group": "C2", "property": "electric field gradients and quadrupole couplings", "method": {"name": "r²SCAN", "program": "dft", "known_error": "In our tests on 74 crystals, 83 quadrupole couplings of various elements lay typically 10% from the measured ones, and within 25% four times in five, though small ones can be far off."}, "notes": ["The gradients are for atoms at rest. Vzz is the tensor's principal value of largest size. A coupling is the size of eQVzz/h, for the isotope's tabulated quadrupole moment Q (Stone, IAEA, INDC(NDS)-0833, 2021).", "Spin–orbit coupling is left out, which can move the gradients at and beside Pb. In our tests it moved some heavy elements' by next to nothing, and Bi's in Bi₂Se₃ by over half.", "We haven't compared a gradient at Pb with measurement, so the known error doesn't cover it.", "The remaining notes are on the crystal's structure and ground state.", "The gap in r²SCAN is typically 20 to 30% too narrow, by our tests.", "With spin–orbit coupling a gap in r²SCAN is usually too narrow, so it needn't be nearer the real one than the gap without."], "caution": "Some of these results are doubtful; see the notes after them.", "structure": {"cell": {"a": 10.319, "b": 6.629, "c": 6.603, "beta": 128.38}, "sites": [["Li", "4c", 0.2506, 0, 0.2668], ["Pb", "2a", 0, 0.474, 0], ["Si", "2b", 0, 0.0209, 0.5], ["Se", "4c", 0.16, 0.8164, 0.8514], ["S", "4c", 0.1504, 0.2028, 0.4545]], "relaxed_in": "r²SCAN", "starting_structure": "a calculated one from the Open Quantum Materials Database"}, "values": {"sites": {"Li": {"Vzz_1e21_V_per_m2": 0.163, "asymmetry": 0.04, "Vzz_axis": "at 74° to its shortest bond (to S)", "isotope": "7Li", "quadrupole_coupling_size_MHz": 0.158, "highest_NQR_line_MHz": 0.079}, "Pb": {"Vzz_1e21_V_per_m2": -7.35, "asymmetry": 0.74}, "Si": {"Vzz_1e21_V_per_m2": 0.47, "asymmetry": 0.96}, "Se": {"Vzz_1e21_V_per_m2": 23.5, "asymmetry": 0.74}, "S": {"Vzz_1e21_V_per_m2": 10.1, "asymmetry": 0.57, "isotope": "33S", "quadrupole_coupling_size_MHz": 17.0, "highest_NQR_line_MHz": 8.96}}}, "ground_state": {"method": "r²SCAN", "program": "dft", "energy_above_hull_meV_per_atom": 21, "magnetic_order": "none"}, "notes_on_the_results": {"notes": ["Among the atoms of Li, Vzz lies along 2 different directions.", "Where the asymmetry is near 1, Vzz's sign and axis say little."]}, "run_times": {"this_property": ["r²SCAN single point with electric field gradients (8 atoms, 6×6×6 k-mesh): 27 s on 4 vCPUs (Intel Xeon)."]}}